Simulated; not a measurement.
{"formula": "RbP15", "space_group": "P-1", "property": "relaxed structure and formation energy", "method": {"name": "r²SCAN+rVV10", "program": "dft", "known_error": "On layered crystals in our tests, it missed measured formation enthalpies by 0.08 eV per atom and volumes by 1.9% on average. Its competing phases and elements may have used any of our builds. Put on one zero, their energies agreed within 0.13 meV per atom in nine of ten, but about one magnetic run in fifty ended in another state."}, "notes": ["A learned potential took the relaxation's first steps, and DFT finished it. No distortion of lower symmetry was looked for, except any that an order of spins or orbitals brings, so the crystal may be unstable against one.", "The hull is built from a list of measured and predicted phases of these elements, in the same method. Most of those were relaxed by a learned potential and then loosely by DFT, which in a few left the potential's cell as it was.", "A label such as P1 counts that element's sites, in the structure's order.", "The formation energy is relative to bcc Rb and black P (measured enthalpies usually start from red P or else from white P, which lies higher).", "Our list of phases has no other structure of this formula, so none was compared.", "The relaxed crystal is itself among the listed phases, one from the Materials Project.", "The gap in r²SCAN+rVV10 is typically 20 to 30% too narrow, by our tests."], "caution": "Some of these results are doubtful; see the notes after them.", "values": {"formation_energy_eV_per_atom": -0.128, "energy_above_hull_meV_per_atom": 0, "cohesive_energy_eV_per_atom": 3.5, "band_gap_eV": 1.48, "density_g_per_cm3": 2.41, "volume_Å3_per_atom": 23.73, "magnetic_order": "none", "dimensions_of_bonding": 2, "is_polar": false, "nearest_neighbours_Å": {"P–P": 2.14, "Rb–P": 3.43}, "neighbours": {"Rb": "9 P at 3.43 to 3.88 Å [1 more P at 4.10 Å]", "P1, P3, P6, P9, P10 and P13": "3 P at 2.15 to 2.25 Å", "P2 and P12": "3 P at 2.14 to 2.23 Å and 1 Rb at 3.44 to 3.45 Å", "P4, P11 and P14": "3 P at 2.19 to 2.31 Å", "P5": "2 P at 2.14 and 2.15 Å (98° apart) and 2 Rb at 3.43 and 3.44 Å", "P7 and P15": "3 P at 2.23 to 2.29 Å and 1 Rb at 3.46 Å", "P8": "3 P (1 at 2.19, 1 at 2.20 and 1 at 2.24 Å) and 2 Rb at 3.77 and 3.84 Å"}, "lowest_mixture_of_other_formulas": [{"formula": "RbP11", "space_group": "P2_1/m", "share_of_atoms": 0.75, "formation_energy_eV_per_atom": -0.164, "structure_is_from": "the Materials Project"}, {"formula": "P", "share_of_atoms": 0.25}], "energy_above_that_mixture_meV_per_atom": -5}, "structure": {"cell": {"a": 7.271, "b": 9.231, "c": 12.235, "alpha": 88.94, "beta": 78.21, "gamma": 71.05}, "sites": [["Rb", "2i", 0.2183, 0.2894, 0.4968], ["P", "2i", 0.0121, 0.1565, 0.0865], ["P", "2i", 0.0175, 0.0705, 0.6851], ["P", "2i", 0.0294, 0.6063, 0.855], ["P", "2i", 0.1114, 0.7326, 0.1929], ["P", "2i", 0.1145, 0.6024, 0.6758], ["P", "2i", 0.2066, 0.9148, 0.7843], ["P", "2i", 0.2482, 0.0027, 0.3086], ["P", "2i", 0.2886, 0.6188, 0.315], ["P", "2i", 0.3031, 0.0392, 0.1258], ["P", "2i", 0.3137, 0.516, 0.9138], ["P", "2i", 0.3366, 0.8086, 0.0627], ["P", "2i", 0.3378, 0.7092, 0.6664], ["P", "2i", 0.3877, 0.2709, 0.8735], ["P", "2i", 0.4718, 0.4082, 0.2149], ["P", "2i", 0.4819, 0.7658, 0.309]], "relaxed_in": "r²SCAN+rVV10", "before_relaxation": {"source": "a calculated one from the Materials Project", "space_group": "P-1", "cell": {"a": 7.421, "b": 9.382, "c": 12.523, "alpha": 88.77, "beta": 78.29, "gamma": 69.57}, "sites": [["Rb", "2i", 0.2209, 0.2843, 0.4976], ["P", "2i", 0.0126, 0.1599, 0.0924], ["P", "2i", 0.0149, 0.0689, 0.6876], ["P", "2i", 0.0333, 0.6069, 0.8471], ["P", "2i", 0.1166, 0.7364, 0.193], ["P", "2i", 0.1207, 0.6042, 0.6728], ["P", "2i", 0.2017, 0.9101, 0.7836], ["P", "2i", 0.2444, 0.0002, 0.3082], ["P", "2i", 0.2911, 0.6213, 0.3123], ["P", "2i", 0.2996, 0.0369, 0.1302], ["P", "2i", 0.3108, 0.5153, 0.908], ["P", "2i", 0.3374, 0.8099, 0.0672], ["P", "2i", 0.3376, 0.7072, 0.6676], ["P", "2i", 0.392, 0.2724, 0.8693], ["P", "2i", 0.4771, 0.412, 0.2155], ["P", "2i", 0.4776, 0.7643, 0.3085]]}}, "notes_on_the_results": {"notes": ["The strongest bonds, judged by their lengths, form layers, and the shortest contact between those is P–P at 3.35 Å.", "No moments survive from a start with parallel spins.", "Whether the band gap is direct is left open, since the calculated cell is nearly 3 copies of a smaller one, whose bands it folds together."]}, "run_times": {"relaxation_and_ground_state": ["The learned potential PET-MAD, first guess at the structure, which DFT may not use (32 atoms): 14 s on 4 vCPUs (Intel Xeon).", "r²SCAN+rVV10 single point (32 atoms, 12 k-points, spin-polarised): 9 s on 16 vCPUs (AMD EPYC).", "r²SCAN+rVV10 relaxation, 2 runs (32 atoms): 15 s (12 k-points, 10 steps) and 25 s (60 k-points, 2 steps) on 16 vCPUs.", "r²SCAN+rVV10 single point with band energies, 2 runs (32 atoms, 18 k-points): 10 s (bands at 38 k-points) and 29 s (bands at 96 k-points) on 16 vCPUs (AMD EPYC).", "Together these used 24 vCPU-minutes."]}}